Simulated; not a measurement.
{"formula": "LaAu3Si", "space_group": "I4mm", "property": "orbital make-up of the electronic states", "method": {"name": "r²SCAN, with Löwdin's projections of the states", "program": "our DFT code", "known_error": "In our tests on 61 crystals, our DFT code and VASP agreed within 0.05 eV on a centre and 1 point on a share nine times in ten, but another choice of orbitals often changes a share by 10 to 60% of itself, and typically moves a centre by 0.1 eV, or by 0.3 for an early metal's d and 0.7 for a metal's p."}, "notes": ["Our DFT code projects the states on free atoms' orbitals, made orthogonal by Löwdin's method, and our own script averages over energy, so counts and shares are approximate.", "A shell's centre is the mean energy of the middle 80% of its filled states, over all its element's atoms, and its marks are the means around their 10% and 90% points. Its count includes its share of the bonds, so a formally empty shell has one too.", "Energies are from the Fermi level, and states are counted down to −12 eV, or −17 for La 5d and Si 3p. A shell may have gaps between its marks, so its centre is a mean and needn't be a level. Weight in a distant band can pull a mark far out, and the centre too.", "Densities of states are of both spins, and are converged to about 5%, except beside narrow peaks and in dips. Those at the Fermi level are averaged over about 0.1 eV, so beside a steep edge they take in its tail.", "The rest of the states lies in shells that aren't named, such as most elements' outer s, or in no orbital, as between the atoms. Most metals' empty p shells aren't projected on, so their neighbours' counts and shares take in part of that weight.", "The d shell of La is wide enough to take in part of the neighbours' states, so its weight in the filled states and at the Fermi level can be too high.", "The f shell of La is empty in the free atom, so its count is mixed in from other states, and its weight in the filled states and at the Fermi level depends much on the projection.", "These states are calculated without spin–orbit coupling, which would split Au 5d."], "values": {"filled_shells": {"La 5d": {"electrons_per_atom": 2.1, "centre_eV": -2.83, "lower_mark_eV": -7.0, "upper_mark_eV": -0.2}, "La 4f": {"electrons_per_atom": 0.2, "centre_eV": -2.36, "lower_mark_eV": -5.9, "upper_mark_eV": -0.2}, "Au 5d": {"electrons_per_atom": 9.6, "centre_eV": -5.01, "lower_mark_eV": -6.4, "upper_mark_eV": -3.3}, "Si 3p": {"electrons_per_atom": 3.2, "centre_eV": -3.78, "lower_mark_eV": -6.9, "upper_mark_eV": -0.5}}, "states_at_the_fermi_level_per_eV_per_atom": 0.49, "mean_states_per_eV_per_atom_in_ranges_from_the_fermi_level": {"−1.5 to 0 eV": 0.45, "−0.3 to 0 eV": 0.51, "0 to 0.3 eV": 0.46, "0 to 1.5 eV": 0.5}, "shares_at_the_fermi_level_percent": {"La 5d": 39, "Si 3p": 19, "Au 5d": 13, "La 4f": 4, "the rest": 25}, "states_at_the_fermi_level_per_eV_per_atom_of_its_element": {"La 5d": 0.95, "La 4f": 0.098, "Au 5d": 0.11, "Si 3p": 0.46}}, "structure": {"cell": {"a": 4.522, "c": 10.258}, "sites": [["La", "2a", 0, 0, 0], ["Au", "2a", 0, 0, 0.4076], ["Au", "4b", 0, 0.5, 0.2385], ["Si", "2a", 0, 0, 0.6395]], "relaxed_in": "r²SCAN", "starting_structure": "a calculated one from the Alexandria database"}, "ground_state": {"method": "r²SCAN", "program": "our DFT code", "energy_above_hull_meV_per_atom": 2, "magnetic_order": "none"}, "notes_on_the_results": {"notes": ["Within 1.5 eV of the Fermi level the density of states, per eV and atom and averaged over about 0.1 eV, is highest (0.62) at +1.15 eV. Within 1.5 eV of the Fermi level it is lowest (0.22) at the lower end of that range."]}, "run_times": {"this_property": ["Our DFT code, r²SCAN single point with density of states (5 atoms, 9×9×9 k-mesh, 16×16×16 k-mesh for the density of states): 72 s on 4 vCPUs (AMD EPYC)."]}}